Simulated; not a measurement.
{"formula": "Mg14AlSb", "space_group": "P-6m2", "property": "orbital make-up of the electronic states", "method": {"name": "r²SCAN, with Löwdin's projections of the states", "program": "our DFT code", "known_error": "In our tests on 61 crystals, our DFT code and VASP agreed within 0.05 eV on a centre and 1 point on a share nine times in ten, but another choice of orbitals often changes a share by 10 to 60% of itself, and typically moves a centre by 0.1 eV, or by 0.3 for an early metal's d and 0.7 for a metal's p."}, "notes": ["Our DFT code projects the states on free atoms' orbitals, made orthogonal by Löwdin's method, and our own script averages over energy, so counts and shares are approximate.", "A shell's centre is the mean energy of the middle 80% of its filled states, over all its element's atoms, and its marks are the means around their 10% and 90% points. Its count includes its share of the bonds, so a formally empty shell has one too.", "Energies are from the Fermi level, and states are counted down to −17 eV. A shell may have gaps between its marks, so its centre is a mean and needn't be a level. Weight in a distant band can pull a mark far out, and the centre too.", "Densities of states are of both spins, and are converged to about 5%, except beside narrow peaks and in dips. Those at the Fermi level are averaged over about 0.1 eV, so beside a steep edge they take in its tail.", "These states are calculated without spin–orbit coupling, which would split Sb 5p."], "caution": "Some of these results are doubtful; see the notes after them.", "structure": {"cell": {"a": 6.299, "c": 10.293}, "sites": [["Mg", "2g", 0, 0, 0.2499], ["Mg", "3j", 0.8339, 0.1661, 0], ["Mg", "3k", 0.8337, 0.1663, 0.5], ["Mg", "6n", 0.4999, 0.5001, 0.2451], ["Al", "1c", "1/3", "2/3", 0], ["Sb", "1d", "1/3", "2/3", 0.5]], "relaxed_in": "r²SCAN", "starting_structure": "a calculated one from the Materials Project"}, "values": {"filled_shells": {"Al 3p": {"electrons_per_atom": 3.5, "centre_eV": -2.65, "lower_mark_eV": -5.1, "upper_mark_eV": -0.6}, "Sb 5s": {"electrons_per_atom": 1.9, "centre_eV": -9.78, "lower_mark_eV": -10.4, "upper_mark_eV": -4.2}, "Sb 5p": {"electrons_per_atom": 4.7, "centre_eV": -3.46, "lower_mark_eV": -5.6, "upper_mark_eV": -1.0}}, "states_at_the_fermi_level_per_eV_per_atom": 0.34, "mean_states_per_eV_per_atom_in_ranges_from_the_fermi_level": {"−1.5 to 0 eV": 0.37, "−0.3 to 0 eV": 0.36, "0 to 0.3 eV": 0.4, "0 to 1.5 eV": 0.42}, "shares_at_the_fermi_level_percent": {"Al 3p": 9, "Sb 5p": 5, "the rest": 86}, "states_at_the_fermi_level_per_eV_per_atom_of_its_element": {"Al 3p": 0.51, "Sb 5s": 0.014, "Sb 5p": 0.26}}, "ground_state": {"method": "r²SCAN", "program": "our DFT code", "energy_above_hull_meV_per_atom": 59, "magnetic_order": "none"}, "notes_on_the_results": {"notes": ["Within 1.5 eV of the Fermi level the density of states, per eV and atom and averaged over about 0.1 eV, is highest (0.47) at +1.30 eV. Within 1.5 eV of the Fermi level it is lowest (0.33) at −0.95 eV.", "The rest of the states lies in shells that aren't named, such as most elements' outer s, or in no orbital, as between the atoms. At the Fermi level it is so large that the named shells are a poor description. Most metals' empty p shells aren't projected on, so their neighbours' counts and shares take in part of that weight.", "The remaining notes are on the crystal's structure and ground state.", "Learned potentials relaxed some other structures of this formula and put them higher, and DFT didn't calculate them, so one may still be lower."]}, "run_times": {"this_property": ["Our DFT code, r²SCAN single point with density of states (16 atoms, 196 k-points, 1,008-point k-mesh for the density of states): 55 s on 16 vCPUs (Intel Xeon)."]}}